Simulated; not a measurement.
{"formula": "LaYRu", "space_group": "I4mm", "property": "optical response and colour of a metal", "method": {"name": "r²SCAN+rVV10", "program": "dft", "known_error": "In our tests on 21 metals, its reflectance near 633 nm missed the measured one by 4 percentage points in the median, but by 19 to 28 in copper, TiN and AuAl₂, and in an earlier test by 38 in VN."}, "notes": ["The spectrum is that of independent particles, without local fields or spin–orbit coupling. The free electrons' damping isn't calculated, but taken as 0.1 eV. The transitions between bands are smeared by 0.1 eV, and their lifetimes, which would smooth peaks and dips, are left out.", "A reflectance is a flat surface's at normal incidence, and the colour is that of its mirror reflection in daylight. They and ε are means over polarisations. The film is free-standing and has that mean ε, and the sunlight is AM1.5G. The sphere is far smaller than the wavelength, and a value for a range is a mean over photon energy.", "Local fields would change ε most for light polarised perpendicular to its layers. r²SCAN+rVV10 misplaces the f levels of La, so the transitions from or to them are unreliable.", "The lowest plasmon is taken as the first energy at which ε₁ rises through zero with an ε₂ under 2, or under 5 if that zero is sharp. The strongest peak of energy loss can lie far higher. Over 8 eV ε₁ often grazes zero, so the plasmon can be many eV wide, and another zero could have counted. Its energy hasn't been tested against measurement."], "structure": {"cell": {"a": 3.439, "c": 13.642}, "sites": [["La", "2a", 0, 0, 0], ["Y", "2a", 0, 0, 0.2479], ["Ru", "2a", 0, 0, 0.63]], "relaxed_in": "r²SCAN+rVV10", "starting_structure": "a calculated one from the Alexandria database"}, "values": {"unscreened_plasma_energy_of_free_electrons_eV": 2.43, "polarisation_of_plasmon_and_onset": "none, as they are those of the mean ε", "lowest_plasmon_eV": 11.64, "interband_onset_eV": null, "reflectance_percent": {"450 nm": 50, "550 nm": 51, "633 nm": 52, "650 nm": 52}, "permittivity_at_633_nm": {"ε1": 1.6, "ε2": 20}, "interband_ε2": {"0.5 eV": 55, "0.75 eV": 44, "1 eV": 47, "1.25 eV": 36, "1.5 eV": 28, "2 eV": 20, "3 eV": 15, "5 eV": 6.4}, "colour_CIELAB": {"L*": 77, "a*": 1, "b*": 1, "C*": 2}, "sunlight_absorbed_by_an_opaque_piece_percent": 43, "daylight_through_a_10_nm_film_percent": 25, "width_of_hyperbolic_range_eV": 0.0, "absorption_of_a_small_sphere_in_water_um2_per_um3": {"400 to 700 nm": 15, "700 to 1350 nm": 4.8}, "mean_interband_ε2_from_800_to_2500_nm": 41}, "ground_state": {"method": "r²SCAN+rVV10", "program": "dft", "energy_above_hull_meV_per_atom": 79, "magnetic_order": "none"}, "notes_on_the_results": {"notes": ["The mean ε₁ first rises through zero at 0.24 eV, but with an ε₂ of 75 that is too damped to count as a plasmon. The lowest zero that is sharp, or has little loss, is the plasmon at 11.64 eV.", "Up to 8 eV, the mean ε₂ of the transitions between bands has a local peak of 59 at 0.4 eV. It is already over 1 at 0.3 eV, the lowest energy that is looked at, so no onset is given. A clear window, in which it stays under 1 just above the plasmon, is looked for only where the plasmon lies under 5 eV.", "At 633 nm, depending on the polarisation, it reflects 53% across c and 49% along c, a contrast of 4 points.", "The absorption of a small sphere of it in water has no strong, clear peak between 0.5 and 5 eV, but rises to 84 μm² per μm³ by 5 eV. The sphere's plasmon needs ε₁ near −3.5 and a small ε₂.", "From 2.06 eV to 3.26 eV, ε₁ is negative for one polarisation and positive for another, and that is the widest of several such stretches. But to count as hyperbolic it has to be larger in size than ε₂ in both, and no such range is 0.05 eV wide. Within that stretch it comes nearest at 2.28 eV, where ε is −2.5 + 19i across c and 4.7 + 13i along c."]}, "run_times": {"this_property": ["r²SCAN+rVV10 single point with independent-particle optics (3 atoms, 800 k-points, 400-point k-mesh for the optics, 66 bands, k·p interpolation between the k-points): 35 s on 4 vCPUs (Intel Xeon)."]}}